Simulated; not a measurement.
{"formula": "SrLaAuSi3", "space_group": "Fmmm", "property": "Bader charges", "method": {"name": "r²SCAN, with Bader's analysis of the density", "program": "our DFT code", "known_error": "In our tests on over 100 crystals, our DFT code's and VASP's mean charges of an element differed by 0.01 e in the median, and by about 0.3 e at most, in perchlorates, where our DFT code's match a calculation with all the electrons."}, "notes": ["A Bader charge is not an oxidation state: in a salt it's usually smaller, and in an alloy it also counts how the atoms share the space.", "Our own script averages the atoms' charges, and gives any maximum of the density on a bond between two like atoms of a non-metal or metalloid to those atoms.", "Electrons between the atoms, as in an electride, count as an atom's unless the density has a maximum there.", "The values leave out spin–orbit coupling."], "values": {"mean_charges_e": {"Sr": 1.39, "La": 1.48, "Au": -1.36, "Si": -0.5}, "mean_basin_volumes_Å3": {"Sr": 18.6, "La": 23.3, "Au": 29.0, "Si": 22.1}}, "structure": {"cell": {"a": 8.333, "b": 9.093, "c": 14.487}, "sites": [["Sr", "8f", 0.25, 0.25, 0.25], ["La", "8h", 0, 0.2428, 0], ["Au", "8i", 0, 0, 0.3325], ["Si", "8i", 0, 0, 0.1622], ["Si", "16n", 0.2466, 0, 0.0809]], "relaxed_in": "r²SCAN", "starting_structure": "a calculated one from the Open Quantum Materials Database"}, "ground_state": {"method": "r²SCAN", "program": "our DFT code", "energy_above_hull_meV_per_atom": 0, "magnetic_order": "none"}, "run_times": {"this_property": ["Our DFT code, r²SCAN single point with Bader charges (12 atoms, 360 k-points): 15 s on 16 vCPUs (AMD EPYC)."]}}